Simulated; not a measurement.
{"property": "hyperfine couplings of a paramagnetic defect, as ESR and ENDOR would see them", "host": "wurtzite GaN", "formula": "GaN", "defect": "As on a site of N next to Mn on a site of Ga", "symbol": "As_N–Mn_Ga", "charge": 2, "spin_S": "1", "method": "Every coupling is calculated by DFT, and not measured, in the plane-wave PAW program VASP 6.6.1 (a patched build), with the tensors as in Szász, Hornos, Marsman and Gali (Phys. Rev. B 88, 075202). Each is under its method's name: the screened hybrid HSE06; DD-PBE0, an unscreened hybrid with a share of 1/ε∞ = 0.184 of exact exchange (with ε∞ from r²SCAN in our DFT code); the meta-GGA r²SCAN; or the GGA PBEsol. With less exact exchange a trapped carrier tends to spread further. The cell has 156 sites, on r²SCAN's lattice from our DFT code, with the Γ point alone, a cutoff of 405 eV and the PAW files As_GW, Ga_d_GW, Mn_pv and N. The starting structure and the spin came from an earlier search over sites, shapes and spins, in r²SCAN and HSE06 in our DFT code. HSE06 relaxed it at that spin, aiming at forces under 0.05 eV/Å. Each method was then made self-consistent at that one structure and spin, from HSE06's orbitals. To show the one k-point's error, which is probably smaller in the hybrids, PBEsol was also run on a 2×2×2 Monkhorst–Pack mesh. The contact term includes VASP's perturbative term for the core's polarisation at Mn and N, which VASP finds with a GGA's potential in every method. It leaves out the frozen core's polarisation at As and Ga. No zero-field splitting is given, since this method can't give one for spins on heavier atoms or on separate anions. The calculation is scalar-relativistic, with no spin–orbit coupling, and so has no g shift and no orbital term. It has no vibrations either. Nuclear spins, moments and abundances are from EasySpin's table, after Stone (IAEA INDC(NDS)-0658 and 0650).", "lab_check": "For transition-metal guests' own nuclei, the method missed its check against 28 measured couplings: HSE06's median error in a coupling's size was 39%, with 8 within 30%. DD-PBE0's was 39%, r²SCAN's 51% and PBEsol's 48%. Even the 16 d³ and d⁵ ions of V to Fe, which have little orbital moment, were all too small in size in HSE06, by 30 to 57%. The 5 d⁷ and d⁸ ions of Co, Ni and Cu, whose orbital term is left out, were all too large, by 15 to 216%. For nuclei other than transition-metal guests' own, the method passed its check against 73 measured couplings of 45 centres: HSE06's median error in a coupling's size was 7%, with 65 within 30%. DD-PBE0's was 7%, r²SCAN's 10% and PBEsol's 19%. HSE06's median error in 16 measured quadrupole couplings' sizes was 8%, and 58 of 71 centres had the point group of their source's model. Signs weren't checked, and many of the measured values were read from abstracts or from others' tables. Another 8 measured centres have no finished calculation.", "known_error": "In tests in HSE06 on a few centres, the largest coupling of the atom with the most spin changed by up to 7% in a cell twice as large (5 centres, in SiC, AlN, Si₃N₄ and HfO₂), by up to 3% with a higher cutoff and finer grids (9 centres), and by under 1% when relaxed further (10). In the first two of those tests, weaker couplings changed by up to 11% and 6%. All of those were at the Γ point. For five more centres in smaller cells of InGaZnO₄, In₂O₃ and ZnO, three of them at a mean-value point, the higher cutoff and finer grids changed none by over 4%. In narrower gaps the spin reaches further, and the errors are larger: for Se⁺ in Si, in PBEsol, 512 sites on a mesh changed the nearest Si's coupling by about 20%, and a weaker one by over a factor of two. Each PAW file was tested on a few small radicals or free ions, against all-electron X2C in PySCF in the same functional, with the coupling's operator by our own code. Each isotope below has VASP's error in a for the worst test with s-like spin, and for the worst with pure p or d spin, whose a comes from polarisation alone, where there was such a test. Those errors are percentages of the all-electron HSE06 value, and a positive one lies on the side away from zero. With p or d spin, much of r²SCAN's and PBEsol's difference from HSE06 in a is this error in the core's treatment, so b and the atoms' spins compare the functionals more fairly. The field gradients weren't tested in that way. Quadrupole couplings of B, Zn, Ga, Ge and In may be somewhat off. Searching 61 defects again, with three times the random moves, found a lower state at 7 of their 183 stable charges (4%).", "definitions": "Couplings are for H = S·A·I, with the state's whole spin S, and include the sign of the isotope's magnetic moment. The isotropic part a is the contact term. The axial part b is half of the dipolar principal value of largest size, so an axial tensor has a + 2b along its axis and a − b across it. At g = 2, 28.0 MHz splits a line by 1 mT. Vzz is the electric field gradient's principal value of largest size, and η is |Vxx − Vyy|/|Vzz|. In the methods other than HSE06, b and Vzz are from the principal values whose axes lie nearest to HSE06's. An atom's spin is the net spin, in electrons, of all the space that is nearer to it than to any other atom, so a vacancy's is shared among its neighbours. The parts by angular momentum are those within its PAW sphere, which misses much of a diffuse orbital and can take in some of a neighbour's. Places are in Å from the defect's middle. They and the axes are in the Cartesian frame of the primitive cell below. A small v is a vacancy.", "notes": ["Spin lies in the d shell of Mn. Except in high-spin d⁵ and octahedral d³, the missing orbital term can change its couplings by up to a factor of three, or even their sign."], "structure_in_HSE06": {"in_words": "One As lies on a 4-fold site of N, with 1 Mn at 2.23 Å and 3 Ga at 2.32 Å. One Mn lies 0.47 Å from a 4-fold site of Ga, with 3 N at 1.80 to 1.81 Å and 1 As at 2.23 Å. Those two atoms are 2.23 Å apart.", "atoms_as_element_x_y_z_spin": ["As 0.00 0.00 1.12 -0.15", "Mn 0.00 0.00 -1.12 2.46", "N 0.00 -1.79 -1.34 -0.09", "N 1.55 0.90 -1.33 -0.09", "N -1.55 0.89 -1.34 -0.09", "Ga -1.85 1.06 2.03 0.00", "Ga 0.00 -2.13 2.03 0.00", "Ga 1.85 1.06 2.03 0.00"]}, "spin_on_all_atoms_by_element": {"HSE06": {"As": -0.15, "Ga": 0.07, "Mn": 2.46, "N": -0.38}, "DD-PBE0": {"As": -0.12, "Ga": 0.08, "Mn": 2.28, "N": -0.24}, "r²SCAN": {"As": -0.08, "Ga": 0.1, "Mn": 2.13, "N": -0.15}, "PBEsol": {"As": -0.02, "Ga": 0.12, "Mn": 1.84, "N": 0.07}, "PBEsol on the mesh": {"As": -0.02, "Ga": 0.12, "Mn": 1.82, "N": 0.08}}, "isotopes": {"⁵⁵Mn": {"I": "5/2", "γ/2π_MHz/T": 10.529, "Q_barn": 0.33, "natural_abundance_percent": 100.0, "tests_on_radicals": {"with pure d spin": {"all_electron_a_in_HSE06_MHz": -291, "VASP's_error_percent": {"HSE06": -9, "r²SCAN": 13, "PBEsol": 0}}}}, "⁷⁵As": {"I": "3/2", "γ/2π_MHz/T": 7.315, "Q_barn": 0.314, "natural_abundance_percent": 100.0, "tests_on_radicals": {"with s-like spin": {"all_electron_a_in_HSE06_MHz": 1127, "VASP's_error_percent": {"HSE06": 2, "r²SCAN": -3, "PBEsol": 3}}, "with pure p spin": {"all_electron_a_in_HSE06_MHz": -25.0, "VASP's_error_percent": {"HSE06": 43, "r²SCAN": 218, "PBEsol": -30}}, "VASP's_error_in_b_in_HSE06_percent": 1}}, "⁶⁹Ga": {"I": "3/2", "γ/2π_MHz/T": 10.248, "Q_barn": 0.171, "natural_abundance_percent": 60.108, "tests_on_radicals": {"with s-like spin": {"all_electron_a_in_HSE06_MHz": 1783, "VASP's_error_percent": {"HSE06": -1, "r²SCAN": -3, "PBEsol": 0}}, "with pure p spin": {"all_electron_a_in_HSE06_MHz": -310, "VASP's_error_percent": {"HSE06": 22, "r²SCAN": 31, "PBEsol": 5}}, "VASP's_error_in_b_in_HSE06_percent": -2}}, "¹⁴N": {"I": "1", "γ/2π_MHz/T": 3.078, "Q_barn": 0.02044, "natural_abundance_percent": 99.632, "tests_on_radicals": {"with s-like spin": {"all_electron_a_in_HSE06_MHz": 127, "VASP's_error_percent": {"HSE06": 2, "r²SCAN": 13, "PBEsol": 5}}, "with pure p spin": {"all_electron_a_in_HSE06_MHz": 26.2, "VASP's_error_percent": {"HSE06": 6, "r²SCAN": 67, "PBEsol": 22}}, "VASP's_error_in_b_in_HSE06_percent": 3}}}, "about_the_shells": "No symmetry was imposed on the runs. The approximate point group has those of the crystal's operations that keep the nearby atoms within 0.07 Å (0.2 Å in a flexible network, if its bonds match), and the main spins and their couplings within 15%, in HSE06 or on a mesh if one was run. Spins and tensors are averaged over it, since the supercell and its k-point often have less symmetry than the defect. Where they split like nuclei by more than that, the group found is too low. A shell is the nuclei of one element that lie about as far from the defect's middle and whose principal values match within about 5% of the largest, by symmetry or by chance. Its values are their mean, and its place, neighbours and axis are those of one of them. Only the defect's own atoms, those with the most spin and the most strongly coupled are given, and none that lies nearly as close to the defect's image in the next cell. The values are for one frozen structure, whose spin can be gathered on fewer atoms than ESR finds. A real centre that hops or tunnels between like distortions shows their average, and one on another of the host's sites may differ.", "approximate_point_group": "C3v", "shells": [{"nucleus": "⁵⁵Mn", "count": 1, "role": "the defect's own and the one with the most spin in HSE06", "place_Å": "0.00 0.00 -1.12", "neighbours": "3 N at 1.80 to 1.81 Å and 1 As at 2.23 Å", "spin_on_each_atom": {"HSE06": 2.463, "DD-PBE0": 2.281, "r²SCAN": 2.133, "PBEsol": 1.84, "PBEsol on the mesh": 1.825}, "spin_in_its_sphere_in_HSE06": {"s": 0.022, "p": -0.007, "d": 2.407}, "isotropic_a_MHz": {"HSE06": -47.3, "DD-PBE0": -56.4, "r²SCAN": -31.2, "PBEsol": -67.8, "PBEsol on the mesh": -67.3}, "core's_part_of_a_in_HSE06_MHz": -303, "axial_b_MHz": {"HSE06": 44.6, "DD-PBE0": 44.7, "r²SCAN": 39.4, "PBEsol": 41.7, "PBEsol on the mesh": 42.4}, "principal_values_in_HSE06_MHz": [-91.8, -91.8, 41.8], "axis_of_b_in_HSE06": "0.00 0.00 1.00", "quadrupole_coupling_eQVzz/h_MHz": {"r²SCAN": 17.2, "PBEsol": 9.56, "PBEsol on the mesh": 7.1}, "η_in_HSE06": 0.0}, {"nucleus": "⁷⁵As", "count": 1, "role": "the defect's own", "place_Å": "0.00 0.00 1.12", "from_the_nearest_atom_with_the_most_spin_Å": 2.23, "neighbours": "1 Mn at 2.23 Å and 3 Ga at 2.32 Å", "spin_on_each_atom": {"HSE06": -0.155, "DD-PBE0": -0.115, "r²SCAN": -0.076, "PBEsol": -0.022, "PBEsol on the mesh": -0.021}, "spin_in_its_sphere_in_HSE06": {"s": -0.004, "p": -0.108, "d": 0.004}, "isotropic_a_MHz": {"HSE06": -18.4, "DD-PBE0": -17.1, "r²SCAN": -17.3, "PBEsol": -19.6, "PBEsol on the mesh": -19.4}, "axial_b_MHz": {"HSE06": -28.3, "DD-PBE0": -23.0, "r²SCAN": -16.9, "PBEsol": -16.0, "PBEsol on the mesh": -16.0}, "principal_values_in_HSE06_MHz": [-75.0, 9.91, 9.91], "axis_of_b_in_HSE06": "0.00 0.00 1.00", "quadrupole_coupling_eQVzz/h_MHz": {"HSE06": 162, "DD-PBE0": 151, "r²SCAN": 128, "PBEsol": 105, "PBEsol on the mesh": 106}, "η_in_HSE06": 0.0}, {"nucleus": "⁶⁹Ga", "count": 3, "place_Å": "-1.62 0.93 -3.35", "from_the_nearest_atom_with_the_most_spin_Å": 2.91, "neighbours": "4 N at 1.91 to 2.01 Å", "spin_on_each_atom": {"HSE06": 0.007, "DD-PBE0": 0.008, "r²SCAN": 0.009, "PBEsol": 0.01, "PBEsol on the mesh": 0.01}, "spin_in_its_sphere_in_HSE06": {"s": 0.003, "p": 0.006}, "isotropic_a_MHz": {"HSE06": 30.4, "DD-PBE0": 29.4, "r²SCAN": 32.1, "PBEsol": 31.3, "PBEsol on the mesh": 29.8}, "axial_b_MHz": {"HSE06": 2.26, "DD-PBE0": 2.46, "r²SCAN": 2.6, "PBEsol": 2.91, "PBEsol on the mesh": 2.95}, "principal_values_in_HSE06_MHz": [34.9, 28.5, 27.8], "axis_of_b_in_HSE06": "0.19 -0.11 0.97", "quadrupole_coupling_eQVzz/h_MHz": {"HSE06": 27.8, "DD-PBE0": 27.5, "r²SCAN": 26.5, "PBEsol": 26.0, "PBEsol on the mesh": 26.1}, "η_in_HSE06": 0.42}, {"nucleus": "⁶⁹Ga", "count": 6, "place_Å": "-1.59 2.80 -0.62", "from_the_nearest_atom_with_the_most_spin_Å": 3.26, "neighbours": "4 N at 1.93 to 2.03 Å", "spin_on_each_atom": {"HSE06": 0.006, "DD-PBE0": 0.006, "r²SCAN": 0.006, "PBEsol": 0.006, "PBEsol on the mesh": 0.005}, "spin_in_its_sphere_in_HSE06": {"s": 0.003, "p": 0.004, "d": -0.001}, "isotropic_a_MHz": {"HSE06": 29.5, "DD-PBE0": 25.5, "r²SCAN": 26.5, "PBEsol": 19.3, "PBEsol on the mesh": 18.3}, "axial_b_MHz": {"HSE06": 0.99, "DD-PBE0": 1.04, "r²SCAN": 1.15, "PBEsol": 1.23, "PBEsol on the mesh": 1.21}, "principal_values_in_HSE06_MHz": [31.5, 28.6, 28.5], "axis_of_b_in_HSE06": "-0.22 0.96 0.20", "quadrupole_coupling_eQVzz/h_MHz": {"HSE06": 27.0, "DD-PBE0": 26.8, "r²SCAN": 25.7, "PBEsol": 25.3, "PBEsol on the mesh": 25.3}, "η_in_HSE06": 0.21}, {"nucleus": "⁶⁹Ga", "count": 3, "place_Å": "1.85 1.06 2.03", "from_the_nearest_atom_with_the_most_spin_Å": 3.8, "neighbours": "3 N at 1.92 Å and 1 As at 2.32 Å", "spin_on_each_atom": {"HSE06": 0.0, "DD-PBE0": 0.004, "r²SCAN": 0.007, "PBEsol": 0.012, "PBEsol on the mesh": 0.013}, "spin_in_its_sphere_in_HSE06": {"s": 0.001, "p": 0.002, "d": -0.001}, "isotropic_a_MHz": {"HSE06": 11.3, "DD-PBE0": 9.7, "r²SCAN": 10.8, "PBEsol": 8.53, "PBEsol on the mesh": 8.84}, "axial_b_MHz": {"HSE06": 0.64, "DD-PBE0": 1.08, "r²SCAN": 1.73, "PBEsol": 2.77, "PBEsol on the mesh": 2.77}, "principal_values_in_HSE06_MHz": [12.5, 10.8, 10.4], "axis_of_b_in_HSE06": "0.50 0.29 0.82", "quadrupole_coupling_eQVzz/h_MHz": {"HSE06": 25.0, "DD-PBE0": 24.6, "r²SCAN": 23.1, "PBEsol": 23.6, "PBEsol on the mesh": 23.6}, "η_in_HSE06": 0.13}, {"nucleus": "¹⁴N", "count": 3, "place_Å": "-1.55 0.89 -1.34", "from_the_nearest_atom_with_the_most_spin_Å": 1.81, "neighbours": "1 Mn at 1.81 Å and 3 Ga at 2.01 to 2.03 Å", "spin_on_each_atom": {"HSE06": -0.094, "DD-PBE0": -0.061, "r²SCAN": -0.035, "PBEsol": 0.004, "PBEsol on the mesh": 0.005}, "spin_in_its_sphere_in_HSE06": {"s": -0.005, "p": -0.083}, "isotropic_a_MHz": {"HSE06": -4.56, "DD-PBE0": -3.54, "r²SCAN": -2.33, "PBEsol": -1.85, "PBEsol on the mesh": -1.87}, "core's_part_of_a_in_HSE06_MHz": 3.0, "axial_b_MHz": {"HSE06": -2.7, "DD-PBE0": -2.17, "r²SCAN": -1.74, "PBEsol": -1.15, "PBEsol on the mesh": -1.18}, "principal_values_in_HSE06_MHz": [-9.97, -4.3, 0.57], "quadrupole_coupling_eQVzz/h_MHz": {"HSE06": 0.78, "DD-PBE0": 0.65, "r²SCAN": 0.51, "PBEsol": 0.26, "PBEsol on the mesh": 0.26}, "η_in_HSE06": 0.76}, {"nucleus": "⁶⁹Ga", "count": 1, "place_Å": "0.00 0.00 -5.87", "from_the_nearest_atom_with_the_most_spin_Å": 4.75, "neighbours": "4 N at 1.94 to 1.98 Å", "spin_on_each_atom": {"HSE06": 0.001, "DD-PBE0": 0.001, "r²SCAN": 0.001, "PBEsol": 0.0, "PBEsol on the mesh": 0.0}, "spin_in_its_sphere_in_HSE06": {"p": 0.001}, "isotropic_a_MHz": {"HSE06": 2.62, "DD-PBE0": 1.67, "r²SCAN": 1.89, "PBEsol": 1.39, "PBEsol on the mesh": 1.32}, "axial_b_MHz": {"HSE06": 0.53, "DD-PBE0": 0.43, "r²SCAN": 0.35, "PBEsol": 0.28, "PBEsol on the mesh": 0.27}, "principal_values_in_HSE06_MHz": [3.68, 2.09, 2.09], "axis_of_b_in_HSE06": "0.00 0.00 1.00", "quadrupole_coupling_eQVzz/h_MHz": {"HSE06": 13.6, "DD-PBE0": 13.4, "r²SCAN": 13.2, "PBEsol": 12.5, "PBEsol on the mesh": 12.6}, "η_in_HSE06": 0.0}, {"nucleus": "⁶⁹Ga", "count": 6, "place_Å": "4.85 0.93 1.96", "from_the_nearest_atom_with_the_most_spin_Å": 5.82, "neighbours": "4 N at 1.93 to 1.95 Å", "spin_on_each_atom": {"HSE06": 0.0, "DD-PBE0": 0.001, "r²SCAN": 0.001, "PBEsol": 0.001, "PBEsol on the mesh": 0.001}, "isotropic_a_MHz": {"HSE06": 2.14, "DD-PBE0": 1.85, "r²SCAN": 2.41, "PBEsol": 2.77, "PBEsol on the mesh": 2.15}, "axial_b_MHz": {"HSE06": 0.08, "DD-PBE0": 0.12, "r²SCAN": 0.16, "PBEsol": 0.34, "PBEsol on the mesh": 0.35}, "principal_values_in_HSE06_MHz": [2.31, 2.11, 2.01], "axis_of_b_in_HSE06": "0.75 0.60 0.27", "quadrupole_coupling_eQVzz/h_MHz": {"HSE06": -6.71, "DD-PBE0": -6.67, "r²SCAN": -6.56, "PBEsol": -6.54, "PBEsol on the mesh": -6.56}, "η_in_HSE06": 0.22}], "agreement_between_methods": {"about": "Each is against HSE06. The overlap is 1 − Σ|s − s′|/Σ(|s| + |s′|) over all atoms, and is 1 where their spins are the same. The counts and the mean are over the shells above that have a principal value of 5 MHz or more in HSE06, and the mean is of the changes' sizes, in the principal value whose axis lies nearest to that of HSE06's largest.", "DD-PBE0": {"overlap_of_the_atoms'_spins": 0.94, "shells_with_the_same_sign_of_a": "6 of 6", "same_strongest_shell": true, "mean_change_in_the_largest_principal_value_percent": 11}, "r²SCAN": {"overlap_of_the_atoms'_spins": 0.88, "shells_with_the_same_sign_of_a": "6 of 6", "same_strongest_shell": true, "mean_change_in_the_largest_principal_value_percent": 21}, "PBEsol": {"overlap_of_the_atoms'_spins": 0.76, "shells_with_the_same_sign_of_a": "6 of 6", "same_strongest_shell": true, "mean_change_in_the_largest_principal_value_percent": 26}}, "host_crystal": {"space_group": "P6_3mc", "primitive_cell_Å": ["3.1839 0.0000 0.0000", "-1.5920 2.7574 0.0000", "0.0000 0.0000 5.1846"], "supercell_matrix": [[3, -1, 1], [-2, -3, 2], [1, -2, -2]], "nearest_image_Å": 12.6}, "run_times": ["a rough start in PBEsol or PBEsol+U, an HSE06 relaxation, and the couplings in HSE06 and then in the three other methods, and in PBEsol on a mesh, in VASP (156 atoms): 11,587 s on 32 vCPUs (AMD EPYC)."]}